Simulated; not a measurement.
{"formula": "MoNi4Pd", "space_group": "F-43m", "property": "optical response and colour of a metal", "method": {"name": "r²SCAN", "program": "dft", "known_error": "In our tests on 21 metals, its reflectance near 633 nm missed the measured one by 4 percentage points in the median, but by 19 to 28 in copper, TiN and AuAl₂, and in an earlier test by 38 in VN."}, "notes": ["The spectrum is that of independent particles, without local fields or spin–orbit coupling. The free electrons' damping isn't calculated, but taken as 0.1 eV. The transitions between bands are smeared by 0.1 eV, and their lifetimes, which would smooth peaks and dips, are left out.", "A reflectance is a flat surface's at normal incidence, and the colour is that of its mirror reflection in daylight. They and ε are means over polarisations. The film is free-standing and has that mean ε, and the sunlight is AM1.5G. The sphere is far smaller than the wavelength, and a value for a range is a mean over photon energy.", "These are the figures of the magnetic order that is given, and can change much with that order. The plasma energy and colour can be far off if the moments are false.", "The lowest plasmon is taken as the first energy at which ε₁ rises through zero with an ε₂ under 2, or under 5 if that zero is sharp. The strongest peak of energy loss can lie far higher. Over 8 eV ε₁ often grazes zero, so the plasmon can be many eV wide, and another zero could have counted. Its energy hasn't been tested against measurement."], "caution": "The crystal's structure or ground state is in some doubt; see the notes after the results.", "structure": {"cell": {"a": 6.574}, "sites": [["Mo", "4a", 0, 0, 0], ["Ni", "16e", 0.625, 0.625, 0.625], ["Pd", "4c", 0.25, 0.25, 0.25]], "relaxed_in": "r²SCAN", "starting_structure": "a calculated one from the Alexandria database"}, "values": {"unscreened_plasma_energy_of_free_electrons_eV": 3.08, "lowest_plasmon_eV": 9.24, "interband_onset_eV": null, "reflectance_percent": {"450 nm": 63, "550 nm": 67, "633 nm": 73, "650 nm": 72}, "permittivity_at_633_nm": {"ε1": -19, "ε2": 40}, "interband_ε2": {"0.5 eV": 89, "0.75 eV": 95, "1 eV": 84, "1.25 eV": 66, "1.5 eV": 51, "2 eV": 37, "3 eV": 20, "5 eV": 6.4}, "plasmonic_quality_−ε1/ε2_at_633_nm": 0.48, "colour_CIELAB": {"L*": 86, "a*": 4, "b*": 5, "C*": 6}, "sunlight_absorbed_by_an_opaque_piece_percent": 31, "daylight_through_a_10_nm_film_percent": 15, "absorption_of_a_small_sphere_in_water_um2_per_um3": {"400 to 700 nm": 10, "700 to 1350 nm": 2.4}, "mean_interband_ε2_from_800_to_2500_nm": 78}, "ground_state": {"method": "r²SCAN", "program": "dft", "energy_above_hull_meV_per_atom": 24, "magnetic_order": "ferromagnetic", "kind_of_order_is_decided_in_this_method": false}, "notes_on_the_results": {"notes": ["The mean ε₁ first rises through zero at 0.28 eV, but with an ε₂ of 124 that is too damped to count as a plasmon. The lowest zero that is sharp, or has little loss, is the plasmon at 9.24 eV.", "Up to 8 eV, the mean ε₂ of the transitions between bands has a local peak of 102 at 0.6 eV. It is already over 1 at 0.3 eV, the lowest energy that is looked at, so no onset is given. A clear window, in which it stays under 1 just above the plasmon, is looked for only where the plasmon lies under 5 eV.", "The absorption of a small sphere of it in water has no strong, clear peak between 0.5 and 5 eV, but rises to 67 μm² per μm³ by 5 eV. The sphere's plasmon needs ε₁ near −3.5 and a small ε₂.", "The remaining notes are on the crystal's structure and ground state.", "The magnetic order is undecided, since the lowest states are too close to rank with confidence. DFT often gives a metal weak moments that the real one lacks, so this one's may not be real."]}, "run_times": {"this_property": ["r²SCAN single point with independent-particle optics (6 atoms, 12×12×12 k-mesh, 108 bands, k·p interpolation between the k-points, spin-polarised): 1.8 min on 4 vCPUs (AMD EPYC)."]}}